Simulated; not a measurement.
{"film": "NiSi", "face": "NiSi(010)", "precursor": "Ni(EtCp)2", "co_reactants": ["SiH2I2"], "abbreviations": {"EtCpH": "1-ethylcyclopentadiene, C7H10", "EtCp": "ethylcyclopentadienyl, C7H9"}, "about": "A calculated cycle of thermal atomic layer deposition (ALD), in growth on one face of the film itself, so it says nothing of nucleation on another material. Its values are calculated, and use a measurement only where they say so. The precursor and the process may never have been tried, and volatility wasn't calculated. * marks an adsorbed species, (g) a gas and (s) a solid. Formulas show which atoms are joined, and no multiple bonds.", "caveat": "In rev-vdW-DF2's tests of this slab with Cl, CO and an adatom, a finer k-mesh than the energies' moved an energy of adsorption by up to 0.01 eV (0.9%), a wider cell (where the site was the same) by 0.05 eV (3.9%), and more held layers by 0.03 eV (2.3%), where the percentages are of those energies' mean size. Large adsorbates in the wide cell also shift the top atoms sideways, by up to 0.5 Å, which those tests don't cover. ", "series": ["Thermal ALD on NiSi(010) with SiH2I2, in which the metal's precursor changes", "Thermal ALD on NiSi(010) from Ni(EtCp)2, in which the co-reactant changes", "Thermal ALD from Ni(EtCp)2 and SiH2I2, in which the film or its face changes"], "conditions": "Ni(EtCp)2 at 10 Pa for 2 s, then SiH2I2 at 100 Pa for 10 s, each followed by 5 s in vacuum.", "method": {"slab": "The slab was cut from the crystal at rev-vdW-DF2's lattice (a = 5.156, b = 3.364, c = 5.600 Å), and is 6.7 Å thick, with its lowest 40% of atoms held and Ni and Si outermost. In rev-vdW-DF2 its surface energy is 16% above that of the lowest face that was tried, (111), at chemical potentials midway between those of the film's equilibria with its two neighbouring solids.", "dft": "Plane-wave PAW DFT in our DFT code. Each adsorbed fragment and each step was calculated alone on a slab about 11 to 14 Å wide. Learned potentials proposed poses and paths, and rev-vdW-DF2 gave the structures and the adsorbates' harmonic vibrations. r²SCAN+rVV10, optB88-vdW and RPBE are single points on those. optB88-vdW is close kin to rev-vdW-DF2, so their agreement shows little. RPBE has no dispersion, and can leave a molecule unbound on those structures, which acts as a false barrier to its landing, so its kinetics means little for bulky precursors.", "network": "The steps were listed by rule: the loss of each ligand, the scissions of small fragments, chosen transfers of H and of ligands, and the ways to volatile products. A step outside that list may be faster. A metal complex or silane that any of our cycles doses is taken only in the pose in which it lands, even where a step makes it on the face. Some have a form that is lower by 0.2 to about 2 eV, so such a step can be far too slow. A larger ligand breaks down only by the one or two routes that a rough search with the learned potential PET-MAD found easiest, and takes H in one order. That choice matters: for one Ru precursor, adding other cycles' carbon fragments cut the growth 7 to 600 times, and the precursor's own deposition thousands of times.", "rates": "Harmonic transition-state theory, on the adsorbates' own modes less a saddle's lowest, with those under 50 cm⁻¹ raised to that, and ideal gases with their full entropy. There's no tunnelling, and equivalent paths count once. Diffusion and a molecule's landing in its adsorbed state are assumed to have no barrier. An atom joins or leaves a solid, with no barrier, as a bare adatom. On a flat face a lone one usually lies well above the solid, so the last ligand may leave more easily at a real step or island. A metal atom can also do so with one of the face's O, as at a kink, and in a further run with one halogen. Either can give etching, which may or may not be real. Where DFT's layers of a compound film's own elements, or of Al or Zn, gather into islands, atoms also pass straight between those and the solids, which can speed etching as well as growth, though a step's values are a lone adatom's. Other atoms first have to leave theirs.", "simulation": "Our own mean-field rate equations, with 15 sites a nm² and nothing fitted to measurements, ran from the clean face for up to 100 cycles. Residues can go on building up for thousands, so even a growth that isn't marked as still changing may later fall, or stop. By-products never return, one with a metal, Si or B but no C or H leaves no faster than its vapour pressure in that functional allows (where it isn't also a reactant, and the calculated solids and 100 Pa of O2 can make it up; RPBE's is often many powers of ten above the others', and can give false etching), and the face keeps its structure. In a cycle, residues stay on top and block the face, and a solid that their chemical potentials favour is only noted. The precursor was also run by itself, on the steps that all its cycles on this face share, and once more with its metal's carbides, nitrides, oxides and phosphides free to grow and one atomic layer of the film within reach. Any carbon of its own can also become graphite, with no barrier, in a third such run, and in no other. In those three its own O, and its N except on a nitride, are crowded as its other fragments are. No other solid has a surface of its own, so the model can miss the growth of an oxide that ends a real window. The cycles ended sooner only where they repeated exactly, or were very slow to integrate. Any others are marked as still changing if their deposit varied by over 5% plus 0.005 atoms a nm² in the last 30, unless they swing. A swing's mean can depend on the time steps. The metal and each calculated compound of the film's two elements can grow, with no barrier to nucleation or to mixing, though a bare metal atom reaches a compound only through its pure solid, and one atomic layer of the earlier film can react in each cycle, or in the whole of a reactant's run by itself. Many windows rest on that depth. Si or B that nothing takes up stays adsorbed, so its dose limits itself by assumption. Bare foreign adatoms that are under 1e-20 a site name no solid, unless the face also holds islands of them, or bare carbon chains.", "crowding": "A fragment's binding weakens as in DFT's layers of it, or of one with the same two or more atoms other than H, and steeply beyond the densest, which a small cell can make too sharp for a large ligand. Any other, and NH3, is raised by the layer's spreading pressure times its van der Waals footprint, and if it's volatile by at most its binding. Any attraction in DFT's layers is left out, unless single atoms gather into islands. A gas with a calculated vapour pressure counts as volatile above 1e-4 Pa, a sharp switch that can itself start or stop the growth. Only this cycle's own layers lend their curves, so another cycle on this face may crowd the same fragment differently. A molecule that may lie on top of the layer takes almost no room, so one that evaporates slowly can pile up past a layer. A metal complex's saddle is raised as its reactants are, and any other by the mean of its two sides. There are no hydrogen bonds between unlike species, so NH3 and H2O are hindered too much. In 5678 of our rev-vdW-DF2 calculations of a fragment or a saddle in a layer of another, made after this rule was chosen, the mean rise was 0.52 eV, and 0.80 eV by this rule, whose mean error was 0.50 eV (77% of the rises' mean size). 40% of those layers were of O, CO, Cl or F, and 75% on pure metals. A full layer can jam, since a step's products need their whole size in it, which can give a false lack of growth. Growth can be very sensitive to those sizes: making one residue 7% smaller cut one cycle's a hundredfold, and giving fragments that differ only in H their own sizes, in place of one, moved some onsets by over 200 K, in several functionals alike. The model also assumes that H crowds only H, that bare metal atoms crowd only each other, that a co-reactant's own O, N, halogen, Si, B, Al or Zn species crowd only each other (but for O beside a halide or oxide precursor), and that all the rest crowd each other. In DFT's layers those groups do crowd each other. The assumption stands in for a real layer's defects and for reactions on top of it, so the groups' amounts can add up to more than a real face holds. One further run has a single group. Where a layer was calculated in two cells, and its lone fragment binds more strongly in the wider one than in the narrower, that gain is left out, as is any smaller repulsion."}, "checks_against_measurements": ["This model missed our pass mark against published processes (70% of each outcome right, and temperatures within 50 K, better than guessing their median and 75% in order). So did an earlier version, whose cases guided its changes. It ran at its own doses, on flat faces, and is fitted to no case, but wasn't built blind to any. Growth counted, self-limited or not, at any temperature that the paper tried, unless one foreign solid stayed favoured. The figures are rev-vdW-DF2's. Its new cases are too few for a pass. Of 6 processes that grew the metal, it grew it in 3, but all of those are just old cases with one more dose. In 6 that grew an oxide or a nitride, it grew no metal, but nothing else either. For 7 precursors, its temperatures of decomposition were a mean 219 K from the published ones (42% of the absolute temperature; +162 K with its sign), or 120 K (23%; +40 K) if their carbon can become graphite, against 85 K for guessing their median. Many of the published ones are only upper bounds, and one is disputed. On the old cases, which are no test of the changes, it grew the metal in 19 of the 24 that did (RPBE in 4, and rev-vdW-DF2 in 2 if every adsorbate crowds every other), and wrongly in 3 of the 11 that didn't. It was off by 78 K (16%; +58 K) in 18 lowest reported temperatures of growth, against 47 K for guessing, and by 267 K (50%; +255 K) in 8 of decomposition, or 126 K (24%; +37 K) with graphite, against 86 K. Temperatures outside 50 to 650 °C count as those ends, and without graphite 9 of the 15 precursors didn't decompose below 650 °C. Most of the processes that grew the metal burn the ligands of Ru, Rh or Ir, and none confirms the model's growth from a chloride, or of a silicide or an aluminide.", "The model also missed our pass mark on published processes for Co, Cu, Ni, Pt, W and four nitrides, with no silicide or aluminide among them. They were listed beforehand, but the model was then changed after runs on closely related cycles, and a few weren't calculated. In rev-vdW-DF2 it grew the metal in 13 of 15 that did (7 if every adsorbate crowds every other, and 4 in RPBE), though two of those were only a Cu precursor's own decomposition. The count stayed at 13 until more of nitrogen's steps were added, which made it 14, but that came after these results had been seen, so the gain is no test. It grew the metal in just 2 of 12 more that had been set aside as poorer tests. It grew a conducting nitride in 2 of 10 that did, and only from 450 °C. Of 28 that gave an oxide, another nitride or nothing, it wrongly grew the conductor in 11 (4 with that crowding), and nothing in 14. With O₂ or O₃ as the only co-reactant, all 12 processes of Co, Cu, Ni and W really gave oxides, but it gave the metal in 7. It was off by a mean 122 K (23% of the absolute temperature; +89 K with its sign) in 11 lowest reported temperatures of growth, most of all on the nitrides, against 79 K for guessing their median. In 11 temperatures of decomposition, many only bounds and none on Cu or Ni, it was off by 264 K (51%; +264 K), or 135 K (26%; +84 K) with graphite, against 66 K. Those figures count as 650 °C the 2 that didn't grow below that, and the 7 that didn't decompose (1 with graphite).", "Against the tabulated enthalpies of 26 whole reactions of 12 precursors (halides, carbonyls and RuO₄), for each molecule of precursor, the mean absolute error was 1.57 eV (47% of the mean size) in rev-vdW-DF2, 1.59 (47%) in r²SCAN+rVV10, 1.94 (57%) in optB88-vdW and 1.76 (52%) in RPBE. Every one was too far uphill in every method, so the methods' spread doesn't show this error. VASP repeated three of them in all but RPBE, and was a further 0.05 to 0.36 eV uphill (2% to 13% of the error). In rev-vdW-DF2, 93 differences between them of over 0.3 eV (5.1 on average) were 15% off, and 95% had the right sign. So rev-vdW-DF2 missed our pass mark (0.5 eV and 15%). For 3 that burn two precursors' ligands, the mean absolute error was 5.53 eV (8.9% of the mean size) in rev-vdW-DF2, 4.46 (7.1%) in r²SCAN+rVV10, 5.67 (9.1%) in optB88-vdW and 4.88 (7.8%) in RPBE. So rev-vdW-DF2 missed our pass mark (the same).", "Against 15 barriers of small molecules on Ru, Rh, Ir and NiAl, derived from measurements (three are those of functionals that match molecular beams, one of them RPBE), the mean absolute error was 0.41 eV (46% of the mean size) in rev-vdW-DF2, 0.50 (55%) in r²SCAN+rVV10, 0.35 (39%) in optB88-vdW and 0.16 (18%) in RPBE. On average rev-vdW-DF2 put the 7 from the gas 0.56 eV (77%) too low, the 5 splittings on the surface 0.29 eV (31%) too low and the 3 recombinations 0.28 eV (22%) too high. In rev-vdW-DF2, 29 differences between them of over 0.2 eV (0.87 on average) were 58% off, and 86% had the right sign. So rev-vdW-DF2 missed our pass mark (0.2 eV and 25%, with differences under 50% off and 85% right in sign). RPBE met it. Trends between faces are barely tested. No measured case had a halogen, a precursor or a large ligand, or was on Mo or a silicide.", "Against 9 binding energies of H, O and small molecules on Ru, Rh and Ir, derived from measurements, the mean absolute error was 0.33 eV (29% of the mean size) in rev-vdW-DF2, 0.49 (43%) in r²SCAN+rVV10, 0.33 (29%) in optB88-vdW and 0.29 (25%) in RPBE. In rev-vdW-DF2, all of them were too strong. RPBE's error is mostly that of NH₃ and two alkanes, which it binds too weakly or not at all. In rev-vdW-DF2, 7 differences between them of over 0.2 eV (0.61 on average) were 25% off, and 100% had the right sign. So rev-vdW-DF2 missed our pass mark (0.2 eV and 25%, with differences under 50% off and 85% right in sign). Trends between faces are barely tested. No measured case had a halogen, a precursor or a large ligand, or was on Mo or a compound."], "this_network": {"fragments": 77, "steps": {"with a saddle": 91, "with no saddle on their lowest proposed path": 3, "with an estimated top": 3, "dropped, since a fragment of theirs falls apart by itself": 3, "left out for want of a value": 1}, "layers": 12, "left_out": ["SiI* + H* → HI* + Si*"]}, "how_steps_are_given": "Each functional's list is the reaction energy and the barrier (electronic, in eV), and log10 of the rate constant per second at 200, 300 and 400 °C. All are for the bare face, and count from reactants that lie apart, so crowding changes them. A rate is the constant times each reactant's coverage, and a landing's is for one site at its dose's pressure. The bonds and the prefactor are rev-vdW-DF2's, and the prefactor goes with the electronic barrier at 300 °C. The lists of fastest steps rank only scissions, chosen transfers and desorption, and not additions or most other reverse steps, which may be faster.", "cycle": {"simulation": "rev-vdW-DF2's at 400 °C", "outcome": "self-limited growth, off the film's composition, with solid SiC favoured", "its last cycle's balance for each Ni atom, to two figures, without traces but with side reactions, which an endless supply of gas can make huge": "Ni(EtCp)2(g) + 790 SiH2I2(g) → 0.98 NiSi2(s) + 1.6 cyclo[C(CHCH3)CHCHCHCH](g) + 1.5 C2H4(g) + 790 SiI2(g) + 0.12 SiH3I(g) + 790 H2(g) + 1.3 I2(g) + 1.3 HI(g) + 0.29 I(g)", "route": "One closed route along that cycle's net flows, for one unit of NiSi2. Others run beside it, so its net reaction needn't be the balance.", "net": {"reaction": "Ni(EtCp)2(g) + 2 SiH2I2(g) → NiSi2(s) + 2 cyclo[C(CHCH3)CHCHCHCH](g) + 3 H2(g) + 2 I2(g)", "electronic energy, and free energy at 200, 300 and 400 °C with each gas at 1 bar, in eV": {"rev-vdW-DF2": [2.7, 0.02, -0.46, -0.94], "r²SCAN+rVV10": [3.63, 0.95, 0.47, -0.01], "optB88-vdW": [2.9, 0.22, -0.26, -0.74], "RPBE": [2.7, 0.02, -0.46, -0.94]}, "agreement": "The functionals disagree on the sign at 300 °C, where they differ by up to 0.93 eV, or 225% of its mean size.", "by_other_methods": {"about": "Enthalpy at 298 K, partly from measurement. The gases and the solid's free atoms are in each method, in Gaussians, with rev-vdW-DF2's vibrations. The atoms condense by their elements' measured enthalpies of sublimation (CRC Handbook, 2000), and a compound forms from its elements in rev-vdW-DF2. It has no spin–orbit coupling, whose lowering of a heavy atom would put deposition further downhill. No rate or simulation uses it. Against the tabulated enthalpies of 12 reductions of gaseous halides and oxides by H₂, the mean absolute error was 0.46 eV (20% of the mean size) in ωB97M-V, 0.55 (23%) in ωB97M(2) and 0.35 (15%) in CCSD(T). So ωB97M-V missed our pass mark (0.5 eV and 15%). On the 26 reactions by which the slabs' methods were checked, the mean absolute error was 0.72 eV (21% of the mean size) in ωB97M-V, 0.85 (25%) in ωB97M(2) and 0.32 (9.4%) in CCSD(T). On the 3 that burn ligands, the mean absolute error was 1.68 eV (2.7% of the mean size) in ωB97M-V, 1.68 (2.7%) in ωB97M(2) and 0.32 (2.1%) in CCSD(T) (on the 1 that gave a value). No scored case had Rh or Ir. The double hybrid ωB97M(2) can break down on Ni and Co complexes: it gives 4.0 eV for Ni(CO)4 → Ni + 4 CO, over twice CCSD(T)'s 1.9. No scored case had Co.", "enthalpy_at_25_°C_eV": {"ωB97M-V": 3.14, "ωB97M(2)": 4.06}}}, "doses": [{"dose": "Ni(EtCp)2", "sum": "Ni(EtCp)2(g) + Si* → NiSi(s) + 2 cyclo[C(CHCH3)CHCHCHCH](g) + H2(g)", "steps": [{"step": "Ni(EtCp)2(g) → Ni(EtCp)2*", "rev-vdW-DF2": [-2.39, 0.0, 3.7, 3.7, 3.6], "r²SCAN+rVV10": [-2.37, 0.0, 3.7, 3.7, 3.6], "optB88-vdW": [-2.43, 0.0, 3.7, 3.7, 3.6], "RPBE": [-0.72, 0.0, 3.2, 2.0, 1.2]}, {"step": "Ni(EtCp)2* → Ni(cyclo[C(CHCH3)CHCHCHCH])(EtCp)* + H*", "rev-vdW-DF2": [-1.39, 0.8, 5.8, 7.1, 8.0], "r²SCAN+rVV10": [-1.8, 0.8, 5.9, 7.1, 8.0], "optB88-vdW": [-1.28, 0.8, 5.8, 7.1, 7.9], "RPBE": [-0.14, 0.87, 5.1, 6.4, 7.4], "bonds_at_the_saddle": "C–H 1.94 Å", "log10_prefactor": 14.1}, {"step": "Ni(cyclo[C(CHCH3)CHCHCHCH])(EtCp)* → Ni(EtCp)* + cyclo[C(CHCH3)CHCHCHCH]*", "rev-vdW-DF2": [-1.64, 0.33, 10.4, 11.1, 11.6], "r²SCAN+rVV10": [-1.77, 0.58, 7.8, 8.9, 9.7], "optB88-vdW": [-1.47, 0.38, 9.8, 10.6, 11.2], "RPBE": [-1.75, 0.0, 13.0, 13.1, 13.1], "bonds_at_the_saddle": "Ni–C 2.65 Å", "log10_prefactor": 14.0}, {"step": "Ni(EtCp)* → Ni(cyclo[C(CHCH3)CHCHCHCH])* + H*", "rev-vdW-DF2": [-0.39, 0.69, 7.5, 8.5, 9.2], "r²SCAN+rVV10": [-0.63, 0.72, 7.1, 8.2, 8.9], "optB88-vdW": [-0.39, 0.7, 7.4, 8.4, 9.1], "RPBE": [-0.08, 0.91, 5.2, 6.6, 7.6], "bonds_at_the_saddle": "C–H 1.73 Å", "log10_prefactor": 14.6}, {"step": "Ni(cyclo[C(CHCH3)CHCHCHCH])* → Ni* + cyclo[C(CHCH3)CHCHCHCH]*", "rev-vdW-DF2": [-0.34, 0.92, 3.1, 4.7, 5.9], "r²SCAN+rVV10": [-0.38, 1.06, 1.6, 3.5, 4.9], "optB88-vdW": [-0.36, 0.9, 3.3, 4.9, 6.1], "RPBE": [-0.37, 0.84, 3.9, 5.4, 6.5], "bonds_at_the_saddle": "Ni–C 2.13 Å", "log10_prefactor": 12.9}, {"step": "cyclo[C(CHCH3)CHCHCHCH]* → cyclo[C(CHCH3)CHCHCHCH](g)", "times": "2", "rev-vdW-DF2": [3.13, 3.13, -13.0, -7.3, -3.3], "r²SCAN+rVV10": [3.67, 3.67, -18.8, -12.1, -7.4], "optB88-vdW": [3.01, 3.01, -11.8, -6.3, -2.5], "RPBE": [1.5, 1.5, 4.3, 7.0, 8.9], "log10_prefactor": 20.2}, {"step": "2 H* → H2*", "rev-vdW-DF2": [0.8, 1.15, 1.7, 3.8, 5.2], "r²SCAN+rVV10": [1.01, 1.35, -0.4, 2.0, 3.7], "optB88-vdW": [0.84, 1.24, 0.8, 3.0, 4.6], "RPBE": [0.77, 1.17, 1.5, 3.6, 5.1], "bonds_at_the_saddle": "H–H 1.38 Å", "log10_prefactor": 13.9}, {"step": "H2* → H2(g)", "rev-vdW-DF2": [0.1, 0.1, 13.0, 13.1, 13.1], "r²SCAN+rVV10": [0.2, 0.2, 13.0, 13.1, 13.1], "optB88-vdW": [0.05, 0.05, 13.0, 13.1, 13.1], "RPBE": [-0.11, 0.0, 13.0, 13.1, 13.1], "log10_prefactor": 13.9}, {"step": "Ni* → Ni(s)", "reaction_energy_eV": {"rev-vdW-DF2": 0.43, "r²SCAN+rVV10": 0.46, "optB88-vdW": 0.39, "RPBE": 0.47}}, {"step": "1/2 Ni(s) + Si* → 1/2 NiSi2(s)", "times": "2", "reaction_energy_eV": {"rev-vdW-DF2": -0.22, "r²SCAN+rVV10": -0.22, "optB88-vdW": -0.22, "RPBE": -0.21}}, {"step": "NiSi2(s) → NiSi(s) + Si*", "reaction_energy_eV": {"rev-vdW-DF2": -0.27, "r²SCAN+rVV10": -0.21, "optB88-vdW": -0.26, "RPBE": -0.25}}]}, {"dose": "SiH2I2", "sum": "NiSi(s) + 2 SiH2I2(g) → NiSi2(s) + 2 H2(g) + 2 I2(g) + Si*", "steps": [{"step": "SiH2I2(g) → SiH2I2*", "times": "2", "rev-vdW-DF2": [-2.01, 0.0, 4.7, 4.6, 4.6], "r²SCAN+rVV10": [-2.27, 0.0, 4.7, 4.6, 4.6], "optB88-vdW": [-2.01, 0.0, 4.7, 4.6, 4.6], "RPBE": [-0.78, 0.0, 4.7, 4.6, 4.6]}, {"step": "SiH2I2* → SiH2I* + I*", "times": "2", "rev-vdW-DF2": [-0.07, 0.09, 11.4, 11.6, 11.7], "r²SCAN+rVV10": [-0.08, 0.09, 11.5, 11.6, 11.7], "optB88-vdW": [-0.06, 0.08, 11.6, 11.7, 11.8], "RPBE": [-0.1, 0.05, 11.9, 11.9, 12.0], "bonds_at_the_saddle": "Si–I 4.25 Å", "log10_prefactor": 12.4}, {"step": "SiH2I* → SiHI* + H*", "times": "2", "rev-vdW-DF2": [-0.69, 0.34, 9.8, 10.3, 10.7], "r²SCAN+rVV10": [-0.87, 0.28, 10.4, 10.8, 11.1], "optB88-vdW": [-0.63, 0.45, 8.5, 9.3, 9.8], "RPBE": [-0.63, 0.37, 9.3, 9.9, 10.4], "bonds_at_the_saddle": "Si–H 2.13 Å", "log10_prefactor": 13.2}, {"step": "SiHI* → SiI* + H*", "times": "2", "rev-vdW-DF2": [-0.27, 0.4, 9.4, 10.1, 10.6], "r²SCAN+rVV10": [-0.28, 0.52, 8.2, 9.1, 9.7], "optB88-vdW": [-0.24, 0.47, 8.7, 9.5, 10.1], "RPBE": [-0.45, 0.23, 11.2, 11.6, 11.9], "bonds_at_the_saddle": "Si–H 2.44 Å", "log10_prefactor": 13.6}, {"step": "SiI* → Si* + I*", "times": "2", "rev-vdW-DF2": [-0.17, 0.3, 9.3, 9.8, 10.2], "r²SCAN+rVV10": [-0.25, 0.36, 8.6, 9.3, 9.8], "optB88-vdW": [-0.09, 0.32, 9.1, 9.7, 10.1], "RPBE": [0.11, 0.42, 8.0, 8.8, 9.4], "bonds_at_the_saddle": "Si–I 2.59 Å", "log10_prefactor": 12.5}, {"step": "NiSi(s) + Si* → NiSi2(s)", "reaction_energy_eV": {"rev-vdW-DF2": 0.27, "r²SCAN+rVV10": 0.21, "optB88-vdW": 0.26, "RPBE": 0.25}}, {"step": "2 H* → H2*", "times": "2", "values": "as above"}, {"step": "H2* → H2(g)", "times": "2", "values": "as above"}, {"step": "2 I* → I2(g)", "times": "2", "note": "No minimum was found for I2*, whose pieces stand for it.", "rev-vdW-DF2": [3.16, 3.16, -17.7, -12.0, -8.0], "r²SCAN+rVV10": [3.54, 3.54, -21.7, -15.3, -10.8], "optB88-vdW": [3.11, 3.11, -17.2, -11.6, -7.7], "RPBE": [2.22, 2.22, -7.7, -3.7, -1.0], "log10_prefactor": 15.8}]}]}, "competing_reactions": {"fastest_steps_of_each_reactant_and_ligand": {"Ni(EtCp)2*": [{"step": "Ni(EtCp)2* → Ni(cyclo[C(CHCH3)CHCHCHCH])(EtCp)* + H*", "values": "as above"}, {"step": "Ni(EtCp)2* → Ni(EtCp)* + (EtCp)*", "note": "Its top is the highest of several saddles.", "rev-vdW-DF2": [-2.55, 1.26, 0.2, 2.4, 4.0], "r²SCAN+rVV10": [-2.9, 1.38, -1.0, 1.4, 3.1], "optB88-vdW": [-2.29, 1.28, 0.0, 2.3, 3.9], "RPBE": [-1.6, 1.54, -2.7, 0.0, 1.9], "bonds_at_the_saddle": "Ni–C 2.08 Å", "log10_prefactor": 13.5}, {"step": "Ni(EtCp)2* + H* → Ni(EtCp)* + EtCpH*", "note": "Its top isn't a converged saddle, but is held where a learned potential's was.", "rev-vdW-DF2": [-2.61, -0.9, 1.7, 3.5], "r²SCAN+rVV10": [-2.85, 1.39, -0.4, 2.1, 3.9], "optB88-vdW": [-2.36, 1.33, 0.3, 2.7, 4.4], "RPBE": [-1.69, 1.55, -2.1, 0.7, 2.7], "log10_prefactor": 14.4}, {"step": "Ni(EtCp)2* → Ni(EtCp)2(g)", "rev-vdW-DF2": [2.39, 2.39, -4.3, 0.1, 3.1], "r²SCAN+rVV10": [2.37, 2.37, -4.0, 0.3, 3.3], "optB88-vdW": [2.43, 2.43, -4.7, -0.3, 2.8], "RPBE": [0.72, 0.72, 13.0, 13.1, 13.1], "log10_prefactor": 21.1}], "SiH2I2*": [{"step": "SiH2I2* → SiH2I* + I*", "values": "as above"}, {"step": "SiH2I2* → SiHI2* + H*", "rev-vdW-DF2": [0.01, 0.77, 5.3, 6.6, 7.5], "r²SCAN+rVV10": [0.06, 0.88, 4.1, 5.6, 6.7], "optB88-vdW": [0.07, 0.89, 4.1, 5.6, 6.6], "RPBE": [0.13, 0.64, 6.7, 7.7, 8.5], "bonds_at_the_saddle": "Si–H 2.09 Å", "log10_prefactor": 13.4}, {"step": "SiH2I2* → SiH2I2(g)", "rev-vdW-DF2": [2.01, 2.01, -3.9, -0.4, 2.1], "r²SCAN+rVV10": [2.27, 2.27, -6.7, -2.6, 0.2], "optB88-vdW": [2.01, 2.01, -3.9, -0.3, 2.2], "RPBE": [0.78, 0.78, 9.2, 10.5, 11.3], "log10_prefactor": 17.3}], "(EtCp)*": [{"step": "(EtCp)* → cyclo[C(CHCH3)CHCHCHCH]* + H*", "rev-vdW-DF2": [-0.48, 0.74, 7.2, 8.3, 9.1], "r²SCAN+rVV10": [-0.67, 0.74, 7.2, 8.3, 9.1], "optB88-vdW": [-0.46, 0.73, 7.3, 8.4, 9.2], "RPBE": [-0.29, 0.8, 6.6, 7.8, 8.7], "bonds_at_the_saddle": "C–H 1.53 Å", "log10_prefactor": 14.8}]}, "the_precursor_alone": {"about": "One dose and purge of the precursor on the clean face at 400 °C, in rev-vdW-DF2's simulation.", "gases_given_off_less_taken_up_per_nm2": {"H2(g)": 6.0, "Ni(EtCp)2(g)": -1.9, "cyclo[C(CHCH3)CHCHCHCH](g)": 1.3, "C2H2(g)": 0.014}, "left_on_each_nm2": {"Si*": 2.7, "CHCHCCHCHCHC*": 1.5, "CHCCHCHCHC*": 1.1, "Ni*": 0.44, "CHCHC*": 0.34}, "one_of_its_routes": "NiSi(s) + Ni(EtCp)2(g) → Ni2Si(s) + 2 cyclo[C(CHCH3)CHCHCHCH](g) + H2(g)", "steps": [{"step": "Ni(EtCp)2(g) → Ni(EtCp)2*", "values": "as above"}, {"step": "Ni(EtCp)2* → Ni(cyclo[C(CHCH3)CHCHCHCH])(EtCp)* + H*", "values": "as above"}, {"step": "Ni(cyclo[C(CHCH3)CHCHCHCH])(EtCp)* → Ni(EtCp)* + cyclo[C(CHCH3)CHCHCHCH]*", "values": "as above"}, {"step": "Ni(EtCp)* → Ni(cyclo[C(CHCH3)CHCHCHCH])* + H*", "values": "as above"}, {"step": "Ni(cyclo[C(CHCH3)CHCHCHCH])* → Ni* + cyclo[C(CHCH3)CHCHCHCH]*", "values": "as above"}, {"step": "cyclo[C(CHCH3)CHCHCHCH]* → cyclo[C(CHCH3)CHCHCHCH](g)", "times": "2", "values": "as above"}, {"step": "2 H* → H2*", "values": "as above"}, {"step": "H2* → H2(g)", "values": "as above"}, {"step": "Ni* → Ni(s)", "values": "as above"}, {"step": "2 NiSi(s) → Ni2Si(s) + Si*", "reaction_energy_eV": {"rev-vdW-DF2": 0.1, "r²SCAN+rVV10": 0.01, "optB88-vdW": 0.14, "RPBE": 0.05}}, {"step": "Ni(s) + Si* → NiSi(s)", "reaction_energy_eV": {"rev-vdW-DF2": -0.71, "r²SCAN+rVV10": -0.65, "optB88-vdW": -0.7, "RPBE": -0.67}}]}, "by_thermodynamics": {"about": "Each reactant's most favourable overall reaction by itself or with the film, whatever its rate, among the calculated solids and this network's gases, by rev-vdW-DF2's free energy at 300 °C.", "Ni(EtCp)2": {"reaction": "29 NiSi(s) + Ni(EtCp)2(g) → 15 Ni2Si(s) + 14 SiC(s) + 9 H2(g)", "electronic energy, and free energy at 200, 300 and 400 °C with each gas at 1 bar, in eV": {"rev-vdW-DF2": [-4.05, -9.72, -10.52, -11.3], "r²SCAN+rVV10": [-5.34, -11.01, -11.81, -12.59], "optB88-vdW": [-5.09, -10.76, -11.56, -12.34], "RPBE": [-0.19, -5.87, -6.67, -7.44]}, "agreement": "The functionals agree on the sign at 300 °C, where they differ by up to 5.14 eV, or 51% of its mean size."}, "SiH2I2": {"reaction": "1/2 NiSi(s) + SiH2I2(g) → 1/2 NiSi2(s) + 1/2 SiI4(g) + H2(g)", "electronic energy, and free energy at 200, 300 and 400 °C with each gas at 1 bar, in eV": {"rev-vdW-DF2": [-0.11, -0.29, -0.32, -0.36], "r²SCAN+rVV10": [-0.12, -0.3, -0.33, -0.36], "optB88-vdW": [-0.04, -0.22, -0.26, -0.29], "RPBE": [0.05, -0.13, -0.16, -0.19]}, "agreement": "The functionals agree on the sign at 300 °C, where they differ by up to 0.17 eV, or 64% of its mean size."}}, "decomposition_in_the_gas": {"method": "Single points in Gaussian bases in our DFT code, on PBE0-D3(BJ) structures, for the single steps that a search with the learned potential OrbMol-v2 found likeliest. Saddles have transition-state theory's rates, and bonds that break without one a ceiling, from rejoining at every collision. The rates are for 10 Pa of the vapour in 100 Pa of N2, and are forward ones alone, so less is lost where the products rejoin. Surfaces, chains and routes of several steps aren't counted, and can be far faster. Against 5 measured rates of silanes' and aluminium alkyls' eliminations at high pressure, the rates were off by a mean factor of 18.1 in ωB97M-V, 19.8 in PBE0-D3(BJ) and 86.0 in r²SCAN-D4. As free-energy barriers, in ωB97M-V, 8 differences between them of over 0.2 eV (0.68 on average) were 29% off, and 100% had the right sign. So ωB97M-V missed our pass mark (tenfold, with differences under 50% off and 85% right in sign). No transition metal's rate was checked, nor the slowing at low pressure. These rates aren't in the simulation.", "Ni(EtCp)2": {"fastest_at_400_°C": "Ni(EtCp)2 → NiH(EtCp) + cyclo[C(CHCH3)CHCHCHCH]", "log10 of a ceiling on the calculated channels' forward rate per second at 200, 300 and 400 °C": {"ωB97M-V": [-12.8, -8.1, -4.6], "PBE0-D3(BJ)": [-11.4, -7.0, -3.7], "r²SCAN-D4": [-8.5, -4.0, -0.8], "ωB97M(2)": [-11.2, -6.0, -2.4]}}, "SiH2I2": {"fastest_at_400_°C": "SiH2I2 → SiHI + HI", "log10 of the calculated channels' forward rate per second at 200, 300 and 400 °C": {"ωB97M-V": [-13.2, -8.7, -5.7], "PBE0-D3(BJ)": [-14.2, -9.5, -6.2], "r²SCAN-D4": [-14.1, -9.3, -6.1], "ωB97M(2)": [-13.8, -9.3, -6.1], "CCSD(T)": [-13.5, -9.0, -5.8]}}}}, "simulated_growth": {"about": "Simulated every 25 °C. Growth is the metal's atoms a nm² in the last cycle, and counts from 0.15. It's unlimited, as in chemical vapour deposition, if it's over 30 or if a dose of the precursor by itself still deposits over a quarter as much after 200 to 1,900 s of it, on the shared steps, which lack any traps or routes that this cycle's add. That deposit may then still be changing, by tenfold or more. What one reactant deposits otherwise is named at about that share, and etching is a net loss of the metal. Such rates assume an endless supply of gas. Self-limited growth needn't be saturated, since the cycle may clear the residues that stop a reactant by itself. A window is where growth is self-limited, the metal's share of the deposit is within 9 at.% of the film's, the precursor doesn't go on depositing with its residues, and no foreign solid is named. One is named only if it's favoured at the end of every dose (in unlimited growth, of the precursor's), among the elements and the incomplete set of compounds, nearly all binary, that were calculated. The face also has to hold over one atom a nm² of each of its foreign elements, even if only in whole ligands, so a solid may be favoured within a window too. Of several, the one that gains most for each of its atoms is named, though another may be more stable. Wherever growth passed those tests as self-limited, up to five cycles were also run with the precursor's dose 100 times as long, and likewise with that of any co-reactant with Al or Zn. The precursor's part of a deposit is its metal, and that co-reactant's is all the rest. Unless that part was then under 4.5 atoms a nm², or under 7.5 times the usual growth, whole runs followed with the dose 10 and 100 times as long, and one that swings gives its mean. A rise from one length to the next is steep if each usual dose's length adds over 0.15 atoms a nm², and over a quarter of the usual growth. Growth doesn't count as self-limited where that part passes 45 atoms a nm² (80 for the precursor on a metal, with a co-reactant of Si or B, or with one of Al or Zn where the precursor alone deposits under 0.15) with or after a steep rise, even if it then levels off. Where the hundredfold dose gave under 45, but over 13.5 and over 22.5 times the usual growth, a dose 1,000 times as long was run too, which counts only if its own rise is steep. All those runs start from the clean face, which a longer dose can poison sooner, so a rise can be missed. The amounts are given up to 400 °C, and not for the further runs. All four functionals put every checked deposition from a halide, a carbonyl or RuO4 too far uphill, by about half of its enthalpy's mean size, so a lack of growth, or etching, may be false even where they agree.", "doubt": "Any metal from the precursor by itself grows at this compound face's rates, though it would soon cover the face, so such growth may be false. The precursor's carbon has no sink in the model's main runs, so any that stays shuts the face, and limits the growth by assumption. A lack of deposition by the precursor alone, or a window's upper end, is therefore no sign that it's stable. In the other limit, if its carbon can also become graphite with no barrier, which may be too easy, the precursor alone first goes on depositing at 400 °C in rev-vdW-DF2. Only bare C atoms and chains become graphite, so any other fragments can jam the face, and delay that by over 100 K. Growth counts as self-limited at 325 to 400 °C in optB88-vdW, though it's unlimited at a lower temperature. Only thresholds tell the two apart, so it may still rise in step with the dose. ", "rev-vdW-DF2": {"outcomes": {"50 to 100 °C": "no growth of NiSi", "125 °C": "no growth of NiSi, with solid SiC favoured", "150 to 225 °C": "no growth of NiSi, with solid C favoured", "250 to 375 °C": "no growth of NiSi, with solid SiC favoured", "400 to 425 °C": "self-limited growth, off the film's composition, with solid SiC favoured", "450 to 500 °C": "unlimited growth, off the film's composition, with solid C favoured; the precursor by itself deposits more if its residues can form Ni3C (which is unstable to its elements at 300 °C, and so stands for an impure film)", "525 to 625 °C": "the equations couldn't be integrated", "650 °C": "unlimited growth, off the film's composition, with solid C favoured; the precursor by itself deposits more if its residues can form Ni3C (which is unstable to its elements at 300 °C, and so stands for an impure film)"}, "°C": [100, 150, 200, 250, 300, 350, 400], "Ni in a cycle": [0.011, 0, 0.037, 0.0069, 0.011, 0.028, 0.17], "Si in a cycle": [0.011, 0.01, 0.072, 0.014, 0.023, 0.056, 0.34], "Ni from the precursor alone, with no sink for its carbon": [0.01, 0.019, 0.022, 0, 0, 0, 0], "Ni from the precursor alone, if its residues can form solids, and its carbon graphite, with no barrier": [0.01, 0.019, 0.024, 0.019, 0, 0.0068, 0.2], "still_changing_in_the_last_cycle": "125, 225 and 275 °C", "C left in broken ligands by its first dose": [20, 21, 18, 18, 18, 18, 18], "at_375_°C_where_the_cycles_give_no_growth": {"left_on_each_nm2": {"Si*": 10, "CHCCHCHCHC*": 2.0, "SiI*": 1.7, "CHCHCCHCHCHC*": 0.72}, "most_limiting_step": "cyclo[C(CHCH3)CHCHCHCH]* → cyclo[C(CHCH3)CHCHCHCH](g), in the dose and purge of Ni(EtCp)2. Its barrier on the bare face is 3.13 eV. Made ten times faster both ways, it raises the growth a few cycles later from 0.11 to 0.52, the most of 31 tried that pile up no residue. Over the last 20 of 200 more cycles the mean growth is 0.5 with that haste, and 0.11 without."}}, "r²SCAN+rVV10": {"outcomes": {"50 to 100 °C": "no growth of NiSi", "125 to 175 °C": "no growth of NiSi, with solid SiC favoured", "200 to 250 °C": "no growth of NiSi, with solid C favoured", "275 to 425 °C": "no growth of NiSi, with solid SiC favoured", "450 to 525 °C": "no growth of NiSi, with solid C favoured", "550 to 650 °C": "no growth of NiSi, with solid SiC favoured"}, "°C": [100, 150, 200, 250, 300, 350, 400], "Ni in a cycle": [0, 0, 0, 0, 0, 0, 0], "Si in a cycle": [0, 0.044, 0, 0, 0, 0, 0], "Ni from the precursor alone, with no sink for its carbon": [0, 0, 0, 0, 0, 0, 0], "Ni from the precursor alone, if its residues can form solids, and its carbon graphite, with no barrier": [0, 0, 0, 0, 0, 0, 0], "still_changing_in_the_last_cycle": "525 °C", "C left in broken ligands by its first dose": [16, 19, 19, 18, 18, 18, 18], "at_400_°C_where_the_cycles_give_no_growth": {"left_on_each_nm2": {"Si*": 14, "CHCCHCHCHC*": 1.6, "CHCHC*": 0.8, "CHCHCCHCHCHC*": 0.8}, "most_limiting_step": "Ni(EtCp)2* → Ni(cyclo[C(CHCH3)CHCHCHCH])(EtCp)* + H*, in the dose and purge of Ni(EtCp)2. Its barrier on the bare face is 0.80 eV. Made ten times faster both ways, it raises the growth a few cycles later from 2.7e-05 to 0.00027, the most of 28 tried that pile up no residue. Over the last 20 of 200 more cycles the mean growth is 0.00052 with that haste, and 5.6e-05 without."}}, "optB88-vdW": {"outcomes": {"50 to 100 °C": "no growth of NiSi", "125 to 175 °C": "no growth of NiSi, with solid SiC favoured", "200 to 225 °C": "unlimited growth, with solid C favoured", "250 to 300 °C": "no growth of NiSi, with solid SiC favoured", "325 °C": "self-limited growth, off the film's composition, with solid SiC favoured", "350 to 375 °C": "self-limited growth, off the film's composition, with solid SiC favoured; the precursor by itself deposits more if its residues can form Ni3C (which is unstable to its elements at 300 °C, and so stands for an impure film)", "400 °C": "self-limited growth, off the film's composition, with solid SiC favoured; a dose converts or removes nearly all of the main solid within reach, so the amounts may depend on that assumed depth; the precursor by itself deposits more if its residues can form Ni3C (which is unstable to its elements at 300 °C, and so stands for an impure film)", "425 °C": "growth, off the film's composition, with solid SiC favoured; a dose converts or removes nearly all of the main solid within reach, so the amounts may depend on that assumed depth; the deposit rises steeply with a longer dose of Ni(EtCp)2, to several layers; the precursor by itself deposits more if its residues can form Ni3C (which is unstable to its elements at 300 °C, and so stands for an impure film)", "450 °C": "unlimited growth, off the film's composition, with solid C favoured; a dose converts or removes nearly all of the main solid within reach, so the amounts may depend on that assumed depth; the precursor by itself deposits more if its residues can form Ni3C (which is unstable to its elements at 300 °C, and so stands for an impure film)", "475 °C": "unlimited growth, off the film's composition, with solid C favoured; the precursor by itself deposits more if its residues can form Ni3C (which is unstable to its elements at 300 °C, and so stands for an impure film)", "500 to 625 °C": "the equations couldn't be integrated", "650 °C": "unlimited growth, off the film's composition, with solid C favoured; the precursor by itself deposits more if its residues can form Ni3C (which is unstable to its elements at 300 °C, and so stands for an impure film)"}, "°C": [100, 150, 200, 250, 300, 350, 400], "Ni in a cycle": [0.037, 0.096, 0.23, 0.084, 0.044, 1.7, 4.2], "Si in a cycle": [0.037, 0.097, 0.23, 0.17, 0.083, 3.1, 8.0], "Ni from the precursor alone, with no sink for its carbon": [0.029, 0.09, 0.17, 0.027, 0, 0, 0.57], "the same if its residues can form solids": [0.029, 0.09, 0.17, 0.026, 0.029, 1.5, 8.0], "Ni from the precursor alone, if its residues can form solids, and its carbon graphite, with no barrier": [0.029, 0.09, 0.17, 0.026, 0.028, 1.5, 6.6], "atoms a nm² in a cycle with longer doses of Ni(EtCp)2": {"375 °C": {"times as long": [1, 10, 100], "Ni": [3.0, 3.8, 26], "Si": [5.7, 7.1, 51]}, "400 °C": {"times as long": [1, 10, 100], "Ni": [4.2, 12, 72], "Si": [8.0, 23, 140]}}, "still_changing_in_the_last_cycle": "150, 225 to 275 and 475 °C", "earlier_cycles_that_did_grow_where_the_last_doesn't,_if_ten_or_more": {"150 °C": 65, "175 °C": 22, "250 °C": 80, "275 °C": 22, "300 °C": 11}, "C left in broken ligands by its first dose": [23, 24, 18, 18, 18, 18, 18], "at_175_°C_where_the_cycles_give_no_growth": {"left_on_each_nm2": {"SiI*": 6.5, "cyclo[C(CHCH2)CHCHCHCH]*": 2.5, "H*": 0.4, "Si*": 0.17}, "most_limiting_step": "cyclo[C(CHCH3)CHCHCHCH]* → cyclo[C(CHCH3)CHCHCHCH](g), in the dose and purge of Ni(EtCp)2. Its barrier on the bare face is 3.01 eV. Made ten times faster both ways, it raises the growth a few cycles later from 0.083 to 0.32, the most of 15 tried that pile up no residue. Over the last 20 of 200 more cycles the mean growth is 0.33 with that haste, and 0.082 without."}}, "RPBE": {"outcomes": {"50 to 650 °C": "no growth of NiSi"}, "°C": [100, 150, 200, 250, 300, 350, 400], "Ni in a cycle": [0, 0, 0, 0, 0, 0, 0], "Si in a cycle": [0, 0.014, 0, 0, 0.011, 0.039, 0], "Ni from the precursor alone, with no sink for its carbon": [0, 0, 0, 0, 0, 0, 0], "Ni from the precursor alone, if its residues can form solids, and its carbon graphite, with no barrier": [0, 0, 0, 0, 0, 0, 0], "still_changing_in_the_last_cycle": "375 °C", "C left in broken ligands by its first dose": [0, 0, 0, 0, 0, 0, 0], "at_400_°C_where_the_cycles_give_no_growth": {"left_on_each_nm2": {"Si*": 9.0}, "most_limiting_step": "Ni(EtCp)2* → Ni(cyclo[C(CHCH3)CHCHCHCH])(EtCp)* + H*, in the dose and purge of Ni(EtCp)2. Its barrier on the bare face is 0.87 eV. Made ten times faster both ways, it raises the growth a few cycles later from 0.00091 to 0.0091, the most of 24 tried that pile up no residue. Over the last 20 of 200 more cycles the mean growth is 0.0091 with that haste, and 0.00091 without."}}, "rev-vdW-DF2, if every adsorbate crowds every other": {"50 to 275 °C": "no growth of NiSi", "300 to 475 °C": "no growth of NiSi, with solid SiC favoured", "500 to 650 °C": "no growth of NiSi; the precursor by itself deposits more if its residues can form Ni3C (which is unstable to its elements at 300 °C, and so stands for an impure film)"}, "rev-vdW-DF2, if a metal atom can join or leave the film with one halogen, as at a kink": {"50 to 100 °C": "no growth of NiSi", "125 °C": "no growth of NiSi, with solid SiC favoured", "150 to 225 °C": "no growth of NiSi, with solid C favoured", "250 to 375 °C": "no growth of NiSi, with solid SiC favoured", "400 to 425 °C": "self-limited growth, off the film's composition, with solid SiC favoured", "450 to 500 °C": "unlimited growth, off the film's composition, with solid C favoured; the precursor by itself deposits more if its residues can form Ni3C (which is unstable to its elements at 300 °C, and so stands for an impure film)", "525 to 625 °C": "the equations couldn't be integrated", "650 °C": "unlimited growth, off the film's composition, with solid C favoured; the precursor by itself deposits more if its residues can form Ni3C (which is unstable to its elements at 300 °C, and so stands for an impure film)"}}, "one_simulated_cycle": {"about": "Cycle 55 of rev-vdW-DF2's simulation at 400 °C, on each nm². Only the largest amounts are given.", "doses": [{"dose": "Ni(EtCp)2", "gases_given_off_less_taken_up": {"cyclo[C(CHCH3)CHCHCHCH](g)": 0.27, "Ni(EtCp)2(g)": -0.17, "H2(g)": 0.17, "C2H2(g)": 0.0054, "HI(g)": 0.005}, "left_after_its_purge": {"Si*": 12, "CHCCHCHCHC*": 1.6, "CHCHCCHCHCHC*": 1.0, "SiI*": 1.0, "CHCHC*": 0.35}, "change_in_solids": {"NiSi(s)": 0.18}}, {"dose": "SiH2I2", "gases_given_off_less_taken_up": {"SiH2I2(g)": -140, "H2(g)": 140, "SiI2(g)": 140, "C2H4(g)": 0.26, "I2(g)": 0.22, "HI(g)": 0.22, "I(g)": 0.049}, "left_after_its_purge": {"Si*": 12, "CHCCHCHCHC*": 1.8, "SiI*": 1.0, "CHCHCCHCHCHC*": 0.71, "CHCHC*": 0.36, "C2*": 0.096}, "change_in_solids": {"NiSi2(s)": 0.18, "NiSi(s)": -0.17}}]}, "simulated_window_up_to_400_°C": {"rev-vdW-DF2": "none", "r²SCAN+rVV10": "none", "optB88-vdW": "none", "RPBE": "none", "agreement": "No functional has one.", "rev-vdW-DF2, if every adsorbate crowds every other": "none", "rev-vdW-DF2, if a metal atom can join or leave the film with one halogen, as at a kink": "none", "self-limited growth, without the window's other conditions": {"rev-vdW-DF2": "400 °C", "r²SCAN+rVV10": "none", "optB88-vdW": "325 to 400 °C", "RPBE": "none"}}}